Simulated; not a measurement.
{"formula": "Sr2Rh3ZnSn4", "space_group": "P-4m2", "property": "optical response and colour of a metal", "method": {"name": "r²SCAN", "program": "dft", "known_error": "In our tests on 21 metals, its reflectance near 633 nm missed the measured one by 4 percentage points in the median, but by 19 to 28 in copper, TiN and AuAl₂, and in an earlier test by 38 in VN."}, "notes": ["The spectrum is that of independent particles, without local fields or spin–orbit coupling. The free electrons' damping isn't calculated, but taken as 0.1 eV. The transitions between bands are smeared by 0.1 eV, and their lifetimes, which would smooth peaks and dips, are left out.", "A reflectance is a flat surface's at normal incidence, and the colour is that of its mirror reflection in daylight. They and ε are means over polarisations. The film is free-standing and has that mean ε, and the sunlight is AM1.5G. The sphere is far smaller than the wavelength, and a value for a range is a mean over photon energy.", "The lowest plasmon is taken as the first energy at which ε₁ rises through zero with an ε₂ under 2, or under 5 if that zero is sharp. The strongest peak of energy loss can lie far higher. Over 8 eV ε₁ often grazes zero, so the plasmon can be many eV wide, and another zero could have counted. Its energy hasn't been tested against measurement."], "structure": {"cell": {"a": 4.581, "c": 10.793}, "sites": [["Sr", "2g", 0, 0.5, 0.2465], ["Rh", "1a", 0, 0, 0], ["Rh", "2g", 0, 0.5, 0.6254], ["Zn", "1b", 0.5, 0.5, 0], ["Sn", "1c", 0.5, 0.5, 0.5], ["Sn", "1d", 0, 0, 0.5], ["Sn", "2g", 0, 0.5, 0.8695]], "relaxed_in": "r²SCAN", "starting_structure": "a calculated one from the Alexandria database"}, "values": {"unscreened_plasma_energy_of_free_electrons_eV": 4.37, "least_unscreened_plasma_energy_over_polarisations_eV": 3.2, "polarisation_of_plasmon_and_onset": "across c", "lowest_plasmon_eV": 11.95, "interband_onset_eV": null, "reflectance_percent": {"450 nm": 47, "550 nm": 53, "633 nm": 54, "650 nm": 55}, "permittivity_at_633_nm": {"ε1": -4.4, "ε2": 11}, "interband_ε2": {"0.5 eV": 75, "0.75 eV": 41, "1 eV": 28, "1.25 eV": 21, "1.5 eV": 13, "2 eV": 11, "3 eV": 6.2, "5 eV": 6.2}, "plasmonic_quality_−ε1/ε2_at_633_nm": 0.4, "colour_CIELAB": {"L*": 78, "a*": -2, "b*": 5, "C*": 6}, "sunlight_absorbed_by_an_opaque_piece_percent": 37, "daylight_through_a_10_nm_film_percent": 37, "width_of_hyperbolic_range_eV": 0.0, "absorption_of_a_small_sphere_in_water_um2_per_um3": {"400 to 700 nm": 30, "700 to 1350 nm": 6.3}, "mean_interband_ε2_from_800_to_2500_nm": 32}, "ground_state": {"method": "r²SCAN", "program": "dft", "energy_above_hull_meV_per_atom": 75, "magnetic_order": "none"}, "notes_on_the_results": {"notes": ["The free electrons' plasma energy is 4.37 eV (4.9 across c and 3.2 along c). The plasmon is given for light polarised across c, where the crystal conducts best. That polarisation's ε₁ first rises through zero at 3.39 eV, but with an ε₂ of 5.3 that is too damped to count as a plasmon. The lowest zero that is sharp, or has little loss, is the plasmon at 11.95 eV.", "Up to 8 eV, the mean ε₂ of the transitions between bands has a local peak of 7.1 at 4.4 eV. For light polarised across c, the ε₂ of the transitions between bands is already over 1 at 0.3 eV, the lowest energy that is looked at, so no onset is given. A clear window, in which it stays under 1 just above the plasmon, is looked for only where the plasmon lies under 5 eV.", "At 633 nm, depending on the polarisation, it reflects 51% across c and 60% along c, a contrast of 9 points.", "Between 0.5 and 5 eV, a small sphere of it in water absorbs with its most prominent peak at 3.23 eV, where its cross-section for each volume is 49 μm² per μm³ and ε is −1.1 + 5.6i for the polarisation that absorbs most. By 5 eV that cross-section has risen further, to 60. The sphere's plasmon needs ε₁ near −3.5 and a small ε₂.", "From 4.80 eV to 5.79 eV, ε₁ is negative for one polarisation and positive for another, and that is the widest of several such stretches. But to count as hyperbolic it has to be larger in size than ε₂ in both, and no such range is 0.05 eV wide. Within that stretch it comes nearest at 5.20 eV, where ε is 0.62 + 7.0i across c and −0.50 + 5.9i along c."]}, "run_times": {"this_property": ["r²SCAN single point with independent-particle optics (10 atoms, 256 k-points, 128-point k-mesh for the optics, 163 bands, k·p interpolation between the k-points): 2.1 min on 4 vCPUs (AMD EPYC)."]}}